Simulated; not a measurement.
{"formula": "YAgP2Se6", "space_group": "P-31c", "property": "lattice thermal conductivity", "of": {"temperature_K": 600}, "method": {"name": "the phonons' Boltzmann equation with three-phonon, four-phonon and isotope scattering, and wave-like tunnelling between branches, on forces from r²SCAN+rVV10", "program": "The DFT code, phono3py 4.13 and FourPhonon 1.3, with our own scripts for the force constants", "known_error": "In our tests near 300 K, some in PBEsol, crystals that were too anharmonic for this method or had imaginary modes came out at 0.3 to 4 times the measured value."}, "notes": ["The crystal is taken as perfectly ordered, and any mixing of its elements on one kind of site, as in a solid solution, would usually lower the conductivity, and greatly if their masses differ widely.", "Wavevectors q are in the reciprocal axes of the conventional cell.", "The remaining notes are on the crystal's structure and ground state.", "r²SCAN+rVV10 puts Cu's and Ag's filled d levels too high, so such a compound's gap is typically 0.6 to 1.1 eV too narrow, and can close."], "caution": "Some of these results are doubtful; see the notes after them.", "values": {"conductivity_W_per_m_K": null}, "structure": {"cell": {"a": 6.601, "c": 13.504}, "sites": [["Ag", "2c", "1/3", "2/3", 0.25], ["Y", "2a", 0, 0, 0.25], ["P", "4f", "1/3", "2/3", 0.6663], ["Se", "12i", 0.0195, 0.3477, 0.6173]], "relaxed_in": "r²SCAN+rVV10", "starting_structure": "a guess, made by putting other elements into another crystal's structure, and relaxing or resizing it with learned potentials"}, "ground_state": {"method": "r²SCAN+rVV10", "program": "dft", "energy_above_hull_meV_per_atom": 0, "magnetic_order": "none"}, "notes_on_the_results": {"notes": ["The conductivity isn't settled, since at 600 K the calculated widths of its phonons are on average 42.1% of their frequencies, counting none as over 100%, and we trust this perturbation theory only up to 8%. Without four-phonon scattering, whose calculated rates are unsure once they are so high, the mean width would be 24.1%. The fitted force constants give no imaginary phonon.", "Much of the heat would pass by tunnelling between modes, which this method overestimates in a crystal of weakly bound layers, chains or molecules. The solution itself came to 0.28 W/(m K), as a mean over directions. That and the figures below may be far off, and count as no values. In our tests, crystals that were too anharmonic mostly came out at 0.4 to 0.9 times their measured conductivities, but CuI at 4 times. The force constants were fitted to the forces in 70 randomly displaced supercells, with Born charges found by perturbation theory with r²SCAN.", "By direction, the solution came to 0.32 W/(m K) in the plane of a and b, and 0.20 along c. The lowest isn't settled, since much of it is tunnelling between modes, which this method overestimates across weakly bound layers or chains.", "The heat capacity is 1.59 MJ/(m³ K). In displacements as large as classical thermal motion's, the cubic forces are 26% of the harmonic ones. The strongest bonds set that figure, which says little of a loosely held atom. Over all the modes, most of which carry little heat, the phonons' widths are on average 42.1% of their frequencies, and would be 24.1% without four-phonon scattering. Four-phonon collisions make 48% of the scattering of those that carry the heat.", "Half of the heat is carried by phonons below 151 cm⁻¹, and nine tenths below 448, in a spectrum that reaches 467 and whose widest gap runs from 311 to 434. Half is carried by free paths of over 0.42 nm, in modes that hold 3.9% of the heat capacity. Half is carried by phonons that are faster than 0.90 km/s, and half by those that live longer than 0.63 ps. These medians follow whichever modes still carry the heat, so more scattering can raise them.", "By frequency, in steps of 50 cm⁻¹ from zero, the shares of the heat are 36, 6, 8, 15, 19, 0, 0, 0, 9 and 8%. By branch, counted from the lowest at each wavevector, the first 6 carry 12, 11, 1, 1, 2 and 2%, and the other 54 together 71%.", "These are the 8 modes with the largest shares of the heat on this mesh of 405 wavevectors, each with its number of equivalent wavevectors, its frequency, speed and lifetime, and their joint share: branch 1 at q = (1/9, 0, 0), ×6, 9 cm⁻¹, 1.3 km/s, 5.4 ps, 5.4%; branch 2 at q = (1/9, 0, 1/5), ×12, 14 cm⁻¹, 1.7 km/s, 1.7 ps, 4.5%; branch 1 at q = (0, 0, 1/5), ×2, 7 cm⁻¹, 1.4 km/s, 12 ps, 3.4%; branch 2 at q = (0, 0, 1/5), ×2, 7 cm⁻¹, 1.4 km/s, 12 ps, 3.4%; branch 2 at q = (1/9, 0, 0), ×6, 13 cm⁻¹, 1.7 km/s, 1.0 ps, 1.6%; branch 1 at q = (1/9, 0, 1/5), ×12, 13 cm⁻¹, 1.4 km/s, 0.82 ps, 1.4%; branch 5 at q = (1/9, 0, 0), ×6, 23 cm⁻¹, 3.0 km/s, 0.26 ps, 1.3%; branch 6 at q = (1/9, 0, 1/5), ×12, 25 cm⁻¹, 2.4 km/s, 0.23 ps, 1.2%. The modes nearest Γ also stand for the longer waves that the mesh misses, so their shares, and those of the lowest frequencies, depend on the mesh. The four-phonon rates are sampled at random, so the lifetime and share of a mode that is scattered mostly that way can be far off.", "It would be 22% higher without four-phonon scattering, the same with one isotope of each element, and the same by relaxation times, which treat every collision as resisting the flow. Tunnelling between modes gives 85% of it, or 0.24 W/(m K), which is left out of the shares of the heat above. In grains of 100 nm, whose walls scatter every phonon, it is 0.28 W/(m K), or 100% as much. That includes 0.24 W/(m K) of tunnelling, which was calculated again with the walls' scattering added to the modes' widths. Of the heat in those grains, tunnelling aside, half is carried below 158 cm⁻¹ and nine tenths below 448, and the lowest three branches carry 23%. Tunnelling isn't calculated again for the mean values without four-phonon scattering and with one isotope of each element, but is held at 0.24 W/(m K).", "By the fitted force constants, the lowest optical mode at Γ is 18 cm⁻¹, with 47% of its kinetic energy on Ag, 40% on Se and 12% on Y; and the lowest mode of the waves that double the cell, at A, is 16 cm⁻¹, moving the atoms mostly perpendicular to c, with 58% of its kinetic energy on Se, 24% on Ag and 10% on Y. Under 40 cm⁻¹ the fit can be off by tens of cm⁻¹, and can hide a weak instability. A mode can be low because its atoms are heavy, so these shares needn't show which atom is held most loosely.", "At 600 K its phonons are strongly damped. Heat then also shifts their frequencies, which is left out, and can change the value by a third or more.", "A separate calculation of its harmonic spectrum, by frozen waves, found no imaginary mode at its own wavevectors."]}, "run_times": {"this_property": ["Drawing of randomly displaced supercells: 1 s on 4 vCPUs (AMD EPYC).", "r²SCAN+rVV10 single point, 74 runs: from 13 s (60 atoms, 6 k-points) to 61 s (100 atoms, 6 k-points) on 16 vCPUs, summing to 34 min.", "r²SCAN DFPT permittivity and Born charges with their ground state (20 atoms, 32 k-points, further k-points of its own for the field's response): 30 s on 16 vCPUs (AMD EPYC).", "phono3py and FourPhonon, phonon Boltzmann transport with three-phonon scattering and randomly sampled four-phonon processes, after a fit of force constants to given forces (20 atoms, 405 three-phonon q-points): 5.9 min on 16 vCPUs (AMD EPYC).", "Together these used 11 vCPU-hours."]}}